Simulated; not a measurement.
{"formula": "C13H10I2N2O", "space_group": "C2/c", "property": "spin–orbit splittings at the band edges", "method": {"name": "r²SCAN with spin–orbit coupling", "program": "dft", "known_error": "In our tests on 11 semiconductors with no atom heavier than tellurium, r²SCAN's split-off energies were typically 5% under the measured ones (in Carrier and Wei, arXiv:cond-mat/0403409), while its gaps are usually too narrow, and its spin splittings have had only one test against measurement (Sakano et al., arXiv:1205.3005)."}, "notes": ["The bands, and so the gap, were made self-consistent with spin–orbit coupling, with no atom moved.", "The crystal has an inversion, which with time reversal keeps every level twofold, so no band's spins are split.", "Coordinates of k are in the reciprocal axes of the conventional cell.", "The remaining notes are on the crystal's structure and ground state.", "In a crystal of molecules, the gap in r²SCAN+rVV10 was typically 35 to 45% narrower than by G₀W₀ in our tests."], "values": {"r²SCAN_gap_without_the_coupling_eV": 3.47, "r²SCAN_gap_with_the_coupling_eV": 3.44, "valence_top_at": "near k = (0.04, 0.12, 0)", "conduction_bottom_at": "Γ", "valence_spin_splitting_meV": 0, "valence_spin_splitting_coefficient_α_eV_Å": 0, "conduction_spin_splitting_meV": 0, "conduction_spin_splitting_coefficient_α_eV_Å": 0}, "structure": {"cell": {"a": 28.947, "b": 4.618, "c": 9.639, "beta": 92.48}, "sites": [["C", "4e", 0, 0.1451, 0.25], ["C", "8f", 0.066, 0.3244, 0.4913], ["C", "8f", 0.0713, 0.1036, 0.3945], ["C", "8f", 0.1042, 0.4343, 0.5656], ["C", "8f", 0.1152, -0.0098, 0.3753], ["C", "8f", 0.1478, 0.3194, 0.5446], ["C", "8f", 0.1535, 0.0967, 0.4502], ["H", "8f", 0.0337, 0.2324, 0.7985], ["H", "8f", 0.032, 0.4075, 0.5111], ["H", "8f", 0.0998, 0.3933, 0.1402], ["H", "8f", 0.1195, 0.1824, 0.801], ["H", "8f", 0.1874, 0.0071, 0.4336], ["O", "4e", 0, 0.4135, 0.25], ["N", "8f", 0.0333, 0.016, 0.8189], ["I", "8f", 0.2057, 0.4835, 0.658]], "relaxed_in": "r²SCAN+rVV10", "starting_structure": "a measured one from the Crystallography Open Database"}, "ground_state": {"method": "r²SCAN+rVV10", "program": "dft", "energy_above_hull_meV_per_atom": 269, "magnetic_order": "none"}, "notes_on_the_results": {"notes": ["Without the coupling, neither edge is a threefold level that lies clear of the other bands, so no split-off energy is given.", "The remaining notes are on the crystal's structure and ground state.", "Its volume ends 6% smaller than in the measured structure from which it began. The calculation leaves out thermal and zero-point expansion."]}, "run_times": {"this_property": ["r²SCAN single point, 2 runs (56 atoms): 7 s (25 k-points) and 17 s (60 k-points) on 16 vCPUs (AMD EPYC).", "r²SCAN single point with band energies, 2 runs (56 atoms, 25 k-points): 14 s (bands at 43 k-points) and 35 s (bands at 22 k-points) on 16 vCPUs (AMD EPYC).", "r²SCAN+SOC single point with band energies (56 atoms, 25 k-points, with a search for the band edges over many further k-points): 23 s on 16 vCPUs (AMD EPYC).", "Together these used 26 vCPU-minutes."]}}